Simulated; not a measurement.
{"formula": "BaLaFe2O6", "space_group": "P4/mmm", "property": "phonon-limited electrical resistivity", "method": {"name": "An attempt at harmonic phonons and their coupling to each spin's electrons by linear response in PBEsol, without spin–orbit coupling", "program": "dft", "known_error": "It leaves out magnons and disorder of the spins, and in our tests it gave 0.24 to 0.79 times the measured resistivities of seven magnets that are ordered at 300 K, and Fe's current a polarisation of 21%, against 77% measured in a film (arXiv:2412.20531)."}, "notes": ["It's in PBEsol since we don't run r²SCAN's linear response on magnets.", "The remaining notes are on the crystal's structure and ground state.", "Without a U, r²SCAN can turn an insulating oxide or halide with moments into a metal.", "r²SCAN can give a metal moments that are too large, or that the real one lacks, and can choose the wrong order."], "caution": "The crystal's structure or ground state is in some doubt; see the notes after the results.", "structure": {"cell": {"a": 3.939, "c": 7.775}, "sites": [["Ba", "1a", 0, 0, 0], ["La", "1b", 0, 0, 0.5], ["Fe", "2h", 0.5, 0.5, 0.2506], ["O", "1c", 0.5, 0.5, 0], ["O", "1d", 0.5, 0.5, 0.5], ["O", "4i", 0, 0.5, 0.2688]], "relaxed_in": "r²SCAN", "starting_structure": "a guess, made by putting other elements into another crystal's structure, and relaxing or resizing it with learned potentials"}, "values": {"resistivity_300K_microohm_cm": null}, "ground_state": {"method": "r²SCAN", "program": "dft", "energy_above_hull_meV_per_atom": 12, "magnetic_order": "antiferromagnetic"}, "notes_on_the_results": {"notes": ["No value is given. Its phonons are real at the calculated wavevectors but come out imaginary between them, which can be a sign of a nearly unstable crystal, or only of interpolating a magnet's phonons. One such is 7.7i meV, at q = (0, 0, 0.5) in the reciprocal axes of the cell that is given, as folded into the magnetic cell's zone, which may be a real instability or the interpolation's fault. There were 2 runs, in which the phonons' mesh, the k-points and the Fermi surface's mesh stood for supercells of the following widths. At 11, 34 and 92 Å, some phonons came out imaginary between the calculated wavevectors. At 14, 28 and 112 Å, the same happened. No larger mesh was tried, by our limits on a calculation's memory and time. For the linear response, the crystal was first relaxed again in PBEsol, where its volume is 4.2% smaller. The moments within its atoms' spheres are 20% below the ground state's.", "The remaining notes are on the crystal's structure and ground state.", "In its magnetic order, a distortion strains the crystal by up to 1.4% and shifts atoms by up to 0.02 Å, which is averaged out in the structure that is given."]}, "run_times": {"this_property": ["PBEsol single point (20 atoms, 40 k-points, spin-polarised): 14 s on 4 vCPUs (Intel Xeon).", "PBEsol single point (20 atoms, 400 k-points, spin-polarised): 8 s on 16 vCPUs (AMD EPYC).", "PBEsol relaxation (20 atoms, 168 k-points, spin-polarised, 8 steps): 11 s on 16 vCPUs (AMD EPYC).", "PBEsol DFPT electron–phonon coupling with its ground state and Boltzmann resistivity, stopped early after an imaginary phonon, 2 runs (20 atoms, spin-polarised): 1.8 h (96 k-points, 12-point q-mesh) and 2.7 h (243 k-points, 9-point q-mesh) on 60 vCPUs (Intel Xeon).", "Together these used 273 vCPU-hours."]}}